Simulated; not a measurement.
{"formula": "C2H20GaNO14S2", "space_group": "P2_1", "property": "relaxed structure and formation energy", "method": {"name": "r²SCAN+rVV10", "program": "dft", "known_error": "On molecular and organic crystals with hydrogen in our tests, none with a Hubbard U, it put 14 formation energies 0.1 eV per atom below their measured enthalpies, and made volumes 5% too small, on average. Its competing phases and elements may have used any of our builds. Put on one zero, their energies agreed within 0.13 meV per atom in nine of ten, but about one magnetic run in fifty ended in another state."}, "notes": ["The hull is built from a list of measured and predicted phases of these elements, in the same method. Most of those were relaxed by a learned potential and then loosely by DFT, which in a few left the potential's cell as it was.", "The formation energy leaves out zero-point energy, which matters with so much hydrogen, and in our tests those of compounds rich in N–H bonds lay 0.06 to 0.19 eV per atom below their measured enthalpies.", "The cohesive energy is relative to free atoms, and not to free molecules.", "An organic compound can lie far above the hull and still keep, since its bonds change only over high barriers.", "The groups are judged by their atoms' distances, and leave out bonds to metals.", "A label such as H1 counts that element's sites, in the structure's order.", "Another structure of this formula may hold other molecules, as an isomer does, and then isn't a form of the same compound.", "In a crystal of molecules, the gap in r²SCAN+rVV10 was typically 35 to 45% narrower than by G₀W₀ in our tests."], "structure": {"cell": {"a": 6.13, "b": 10.776, "c": 10.986, "beta": 104.4}, "sites": [["N", "2a", 0.2194, -0.0036, 0.2107], ["H", "2a", -0.007, 0.1215, 0.828], ["H", "2a", 0.0702, 0.4851, 0.1417], ["H", "2a", 0.0169, 0.5315, 0.6838], ["H", "2a", 0.0669, 0.8235, 0.5617], ["H", "2a", 0.0986, 0.9808, 0.1285], ["H", "2a", 0.0632, 0.8716, 0.3089], ["H", "2a", 0.1022, 0.4447, 0.444], ["H", "2a", 0.1148, 0.1565, 0.6002], ["H", "2a", 0.1056, 0.7833, 0.8454], ["H", "2a", 0.2563, 0.0894, 0.2131], ["H", "2a", 0.2516, -0.0209, 0.4042], ["H", "2a", 0.3879, 0.1671, 0.6388], ["H", "2a", 0.3796, 0.8267, 0.1977], ["H", "2a", 0.3982, 0.5056, 0.0655], ["H", "2a", 0.3789, 0.7911, 0.8904], ["H", "2a", 0.4313, 0.4586, 0.3717], ["H", "2a", 0.4332, 0.1241, 0.9334], ["H", "2a", 0.4899, 0.9561, 0.1317], ["H", "2a", 0.4532, 0.4388, 0.701], ["H", "2a", 0.5118, 0.8234, 0.6729], ["Ga", "2a", 0.2501, 0.9751, 0.7436], ["C", "2a", 0.1211, 0.9672, 0.318], ["C", "2a", 0.4252, 0.9239, 0.2098], ["O", "2a", -0.002, 0.2535, 0.8922], ["O", "2a", -0.0162, 0.0342, 0.7957], ["O", "2a", 0.0523, 0.9107, 0.589], ["O", "2a", 0.1183, 0.2406, 0.1203], ["O", "2a", 0.1066, 0.6868, 0.5119], ["O", "2a", 0.1526, 0.433, 0.0125], ["O", "2a", 0.2524, 0.1391, 0.6685], ["O", "2a", 0.245, 0.812, 0.8218], ["O", "2a", 0.3431, 0.5125, 0.4909], ["O", "2a", 0.3956, 0.2581, -0.0016], ["O", "2a", 0.4043, 0.713, 0.4045], ["O", "2a", 0.4475, 0.0387, 0.9024], ["O", "2a", 0.4967, 0.6811, 0.6309], ["O", "2a", 0.483, 0.414, 0.3046], ["S", "2a", 0.1648, 0.294, 0.0055], ["S", "2a", 0.3406, 0.6499, 0.5095]], "relaxed_in": "r²SCAN+rVV10", "before_relaxation": {"source": "a calculated one from the Materials Project", "space_group": "P2_1", "cell": {"a": 6.315, "b": 10.974, "c": 11.451, "beta": 103.58}, "sites": [["N", "2a", 0.1897, 0, 0.2062], ["H", "2a", 0.0129, 0.1217, 0.8379], ["H", "2a", 0.0471, 0.4842, 0.1315], ["H", "2a", 0.0544, 0.5207, 0.6966], ["H", "2a", 0.0635, 0.8251, 0.5642], ["H", "2a", 0.077, 0.9655, 0.1327], ["H", "2a", 0.0993, 0.8809, 0.3308], ["H", "2a", 0.1007, 0.445, 0.4317], ["H", "2a", 0.1093, 0.1563, 0.6043], ["H", "2a", 0.1309, 0.7839, 0.853], ["H", "2a", 0.1955, 0.0932, 0.19], ["H", "2a", 0.2199, 0.0223, 0.3919], ["H", "2a", 0.3804, 0.1636, 0.6373], ["H", "2a", 0.3841, 0.8435, 0.2082], ["H", "2a", 0.387, 0.5028, 0.0739], ["H", "2a", 0.3994, 0.7904, 0.8899], ["H", "2a", 0.4387, 0.4589, 0.3777], ["H", "2a", 0.4443, 0.1183, 0.931], ["H", "2a", 0.4669, 0.9742, 0.1354], ["H", "2a", 0.4833, 0.4689, 0.7034], ["H", "2a", 0.4943, 0.822, 0.657], ["Ga", "2a", 0.2562, 0.9732, 0.7438], ["C", "2a", 0.107, 0.9791, 0.3161], ["C", "2a", 0.4059, 0.9423, 0.212], ["O", "2a", 0.0072, 0.2544, 0.8921], ["O", "2a", 0.0106, 0.0338, 0.8099], ["O", "2a", 0.0366, 0.9005, 0.6086], ["O", "2a", 0.0869, 0.2346, 0.1118], ["O", "2a", 0.1066, 0.7005, 0.4931], ["O", "2a", 0.1556, 0.4253, 0.0175], ["O", "2a", 0.247, 0.1332, 0.6651], ["O", "2a", 0.2647, 0.8138, 0.8279], ["O", "2a", 0.3262, 0.5189, 0.4829], ["O", "2a", 0.384, 0.2451, 0.0094], ["O", "2a", 0.4132, 0.7116, 0.3978], ["O", "2a", 0.4739, 0.0446, 0.8865], ["O", "2a", 0.4779, 0.6855, 0.616], ["O", "2a", 0.4959, 0.4113, 0.3166], ["S", "2a", 0.158, 0.2878, 0.0072], ["S", "2a", 0.3337, 0.6555, 0.4973]]}}, "values": {"formation_energy_eV_per_atom": -1.033, "energy_above_hull_meV_per_atom": 52, "cohesive_energy_eV_per_atom": 3.93, "band_gap_eV": 5.59, "gap_is_direct": true, "least_direct_gap_eV": 5.59, "density_g_per_cm3": 1.97, "volume_Å3_per_atom": 8.79, "magnetic_order": "none", "covalent_groups_of_non_metals_per_formula_unit": {"C2H8N": 1, "H2O": 6, "SO4": 2}, "dimensions_of_bonding": 0, "is_polar": true, "nearest_neighbours_Å": {"H–O": 0.99, "N–H": 1.03, "H–C": 1.08, "O–S": 1.47, "Ga–O": 1.95}, "neighbours": {"N": "2 H at 1.03 Å (107° apart) and 2 C at 1.49 Å (C–N–C 114°)", "H1, H2, H4, H7, H8, H9, H12, H14, H15, H16, H17 and H20": "1 O at 0.99 to 1.01 Å, facing 1 O at 1.55 to 1.71 Å (O–H···O 166 to 179°)", "H3, H6, H11, H13, H18 and H19": "1 C at 1.08 to 1.09 Å", "H5 and H10": "1 N at 1.03 Å, facing 1 O at 1.96 to 1.99 Å (N–H···O 136 to 171°)", "Ga": "6 O at 1.95 to 1.98 Å [GaO₆ octahedron, angles 86 to 96°]", "C1 and C2": "3 H at 1.08 to 1.09 Å and 1 N at 1.49 Å", "O1, O4, O5, O6, O9, O10, O11 and O13": "1 S at 1.47 to 1.50 Å", "O2, O3, O7, O8, O12 and O14": "2 H at 0.99 to 1.01 Å (105 to 113° apart) and 1 Ga at 1.95 to 1.98 Å", "S1 and S2": "4 O at 1.47 to 1.50 Å"}, "lowest_mixture_of_other_formulas": [{"formula": "H2O", "space_group": "R-3", "share_of_atoms": 0.45, "formation_energy_eV_per_atom": -1.067, "structure_is_from": "the Materials Project"}, {"formula": "NH4HCO3", "space_group": "Pccn", "share_of_atoms": 0.25, "formation_energy_eV_per_atom": -0.965, "structure_is_from": "the Materials Project"}, {"formula": "Ga(OH)3", "space_group": "R-3", "share_of_atoms": 0.175, "formation_energy_eV_per_atom": -1.485, "structure_is_from": "the Materials Project"}, {"formula": "CO2", "space_group": "Pa-3", "share_of_atoms": 0.075, "formation_energy_eV_per_atom": -1.384, "structure_is_from": "the Materials Project"}, {"formula": "S", "share_of_atoms": 0.05}], "energy_above_that_mixture_meV_per_atom": 52}, "notes_on_the_results": {"notes": ["DFT reaches this structure both by itself and after a learned potential has taken the relaxation's first steps. No distortion of lower symmetry was looked for, except any that an order of spins or orbitals brings, so the crystal may be unstable against one.", "The strongest bonds, judged by their lengths, form separate GaO₆H₁₂, C₂H₈N and SO₄ groups, and the shortest contact between those is H–O at 1.55 Å. Between atoms other than H it is O–O at 2.56 Å.", "The formation energy is relative to N₂ molecules, H₂ molecules, α-Ga, graphite, O₂ molecules and orthorhombic S₈.", "Another structure of this formula, one from the Materials Project in space group Pc, lies 1 meV per atom above the crystal, which counts as a tie, and its volume is about 2% larger.", "No moments survive from a start with parallel spins.", "The band gap is direct, at Γ. The valence bands are as high at the zone-boundary point k = (0, 0, 0.5), to within 0.01 eV. Here k is in the reciprocal axes of the conventional cell."]}, "run_times": {"relaxation_and_ground_state": ["The learned potential PET-MAD, first guess at the structure, which DFT may not use (80 atoms): 49 s on 4 vCPUs (Intel Xeon).", "r²SCAN+rVV10 single point, 2 runs (80 atoms, 16 k-points, spin-polarised): 14 to 35 s each on 16 vCPUs.", "r²SCAN+rVV10 relaxation, 3 runs (80 atoms): from 44 s (12 k-points, 8 steps) to 78 s (60 k-points, 2 steps) on 16 vCPUs (Intel Xeon), summing to 3.0 min.", "r²SCAN+rVV10 single point with band energies, 2 runs (80 atoms, 16 k-points): 34 s (bands at 16 k-points) and 61 s (bands at 58 k-points) on 16 vCPUs (Intel Xeon).", "Together these used 90 vCPU-minutes."]}}